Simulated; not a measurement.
{"formula": "Fe3Al2B2", "space_group": "P2/m", "property": "Bader charges", "method": {"name": "r²SCAN, with Bader's analysis of the density", "program": "our DFT code", "known_error": "In our tests on over 100 crystals, our DFT code's and VASP's mean charges of an element differed by 0.01 e in the median, and by about 0.3 e at most, in perchlorates, where our DFT code's match a calculation with all the electrons."}, "notes": ["Sites are numbered by element in the order of the structure's list, and are given only where an element's atoms differ by 0.05 e or more.", "A Bader charge is not an oxidation state: in a salt it's usually smaller, and in an alloy it also counts how the atoms share the space.", "Our own script averages the atoms' charges, and gives any maximum of the density on a bond between two like atoms of a non-metal or metalloid to those atoms.", "Electrons between the atoms, as in an electride, count as an atom's unless the density has a maximum there.", "The remaining notes are on the crystal's structure and ground state.", "r²SCAN puts the magnetic metals Cr, Fe and Co too low in energy beside many of their compounds, so one that has been made can seem unstable, most of all where that element is among its competing phases.", "r²SCAN can give a metal moments that are too large, or that the real one lacks, and can choose the wrong order."], "values": {"mean_charges_e": {"Fe": -0.63, "Al": 1.77, "B": -0.82}, "charges_of_unlike_sites_e": {"Fe1": -0.22, "Fe2": -0.15, "Fe3": -1.53, "Al1": 1.58, "Al2": 1.96, "B1": -0.79, "B2": -0.85}, "mean_basin_volumes_Å3": {"Fe": 13.2, "Al": 6.4, "B": 8.3}}, "structure": {"cell": {"a": 5.744, "b": 2.799, "c": 8.689, "beta": 98.51}, "sites": [["Fe", "2m", 0.0362, 0, 0.2216], ["Fe", "2m", 0.2305, 0, 0.548], ["Fe", "2m", 0.4458, 0, 0.8447], ["Al", "2n", 0.234, 0.5, 0.0114], ["Al", "2n", 0.3989, 0.5, 0.341], ["B", "2n", 0.0289, 0.5, 0.4011], ["B", "2n", 0.228, 0.5, 0.7413]], "relaxed_in": "r²SCAN", "starting_structure": "a calculated one from the Open Quantum Materials Database"}, "ground_state": {"method": "r²SCAN", "program": "our DFT code", "energy_above_hull_meV_per_atom": 3, "magnetic_order": "antiferromagnetic"}, "run_times": {"this_property": ["Our DFT code, r²SCAN single point with Bader charges (28 atoms, 336 k-points, spin-polarised): 1.7 min on 16 vCPUs (AMD EPYC)."]}}